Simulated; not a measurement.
{"formula": "BaIn2O4", "space_group": "P2_1/c", "property": "an insulator's quasiparticle gap, as photoemission measures it", "method": {"name": "a repeat of G₀W₀, starting from the crystal as relaxed in r²SCAN", "program": "VASP 6.6.1", "settings": {"start": "r²SCAN"}, "as_run": ["VASP couldn't repeat G₀W₀ from r²SCAN. Its runs for the basis gave no result. GW on this cell needed more memory than we give it."], "the_first_calculation_in_general": "One step of many-body perturbation theory corrects a starting functional's band edges for screened exchange and correlation. Excitons, phonons and spin–orbit coupling, which usually lower absorption edges, are left out. Started from r²SCAN it averaged 0.1 eV above 24 simple solids' measured gaps, and started from HSE06 0.3, scattering by 0.2. From r²SCAN, shallow filled d levels left gaps too narrow, by 1.4 eV in CuCl and 0.5 in ZnO, probably partly because our basis is incomplete. Our DFT code calculates the quasiparticle levels. Our own scripts extrapolate them in plane waves and k-points, interpolate the corrections onto the crystal's denser bands, and for heavy atoms may estimate spin–orbit coupling from its effect in r²SCAN."}, "values": {}, "structure": {"cell": {"a": 10.424, "b": 5.847, "c": 14.478, "beta": 110.06}, "sites": [["Ba", "4e", 0.0799, 0.2438, 0.4384], ["Ba", "4e", 0.2461, 0.7436, 0.3092], ["In", "4e", 0.0821, 0.2433, 0.1864], ["In", "4e", 0.2729, 0.7496, 0.5701], ["In", "4e", 0.3784, 0.2457, 0.6929], ["In", "4e", 0.4445, 0.2462, 0.4462], ["O", "4e", 0.0089, 0.0175, 0.2677], ["O", "4e", 0.0914, 0.6948, 0.4463], ["O", "4e", 0.1881, 0.0419, 0.6149], ["O", "4e", 0.2155, 0.5069, 0.6543], ["O", "4e", 0.2833, 0.2025, 0.8168], ["O", "4e", 0.367, 0.5755, 0.9803], ["O", "4e", 0.419, 0.0523, 0.065], ["O", "4e", 0.4614, 0.5958, 0.1917]], "relaxed_in": "r²SCAN", "starting_structure": "a calculated one from the Materials Project"}, "notes_on_the_results": {"notes": ["VASP couldn't repeat G₀W₀ from r²SCAN. Its runs for the basis gave no result. GW on this cell needed more memory than we give it.", "On its main run's k-points VASP gives 2.66 eV and our DFT code 2.68. VASP's figure is set aside, since the two codes' PAW files differ in so small a basis."]}, "run_times": {"this_calculation": ["VASP, G₀W₀@r²SCAN quasiparticle energies with their ground state (56 atoms, 2 k-points, 2,160 bands, 100 eV screening cutoff): 64 min on 60 vCPUs (Intel Xeon).", "VASP, G₀W₀@r²SCAN quasiparticle energies with their ground state, out of memory (56 atoms, 2 k-points, 165 eV screening cutoff): 6.1 min on 60 vCPUs (Intel Xeon).", "Together these used 70 vCPU-hours."]}}